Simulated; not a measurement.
{"formula": "Hf3NiSb7", "space_group": "Pnma", "property": "Bader charges", "method": {"name": "r²SCAN, with Bader's analysis of the density", "program": "our DFT code", "known_error": "In our tests on over 100 crystals, our DFT code's and VASP's mean charges of an element differed by 0.01 e in the median, and by about 0.3 e at most, in perchlorates, where our DFT code's match a calculation with all the electrons."}, "notes": ["Sites are numbered by element in the order of the structure's list, and are given only where an element's atoms differ by 0.05 e or more.", "A Bader charge is not an oxidation state: in a salt it's usually smaller, and in an alloy it also counts how the atoms share the space.", "Our own script averages the atoms' charges, and gives any maximum of the density on a bond between two like atoms of a non-metal or metalloid to those atoms.", "Electrons between the atoms, as in an electride, count as an atom's unless the density has a maximum there.", "The values leave out spin–orbit coupling."], "structure": {"cell": {"a": 17.421, "b": 3.942, "c": 14.437}, "sites": [["Hf", "4c", 0.1073, 0.25, 0.0894], ["Hf", "4c", 0.1294, 0.25, 0.5294], ["Hf", "4c", 0.1527, 0.25, 0.8094], ["Ni", "4c", 0.062, 0.25, 0.3114], ["Sb", "4c", 0.2103, 0.25, 0.3148], ["Sb", "4c", 0.2525, 0.25, 0.978], ["Sb", "4c", 0.2722, 0.25, 0.6456], ["Sb", "4c", 0.4081, 0.25, 0.1749], ["Sb", "4c", 0.4291, 0.25, 0.4397], ["Sb", "4c", 0.4623, 0.25, 0.9232], ["Sb", "4c", 0.4777, 0.25, 0.7029]], "relaxed_in": "r²SCAN", "starting_structure": "a calculated one from the Materials Project"}, "values": {"mean_charges_e": {"Hf": 1.49, "Ni": -0.28, "Sb": -0.6}, "charges_of_unlike_sites_e": {"Hf1": 1.49, "Hf2": 1.46, "Hf3": 1.51, "Sb1": -0.33, "Sb2": -0.71, "Sb3": -0.67, "Sb4": -0.67, "Sb5": -0.94, "Sb6": -0.43, "Sb7": -0.42}, "mean_basin_volumes_Å3": {"Hf": 15.4, "Ni": 14.2, "Sb": 26.8}}, "ground_state": {"method": "r²SCAN", "program": "our DFT code", "energy_above_hull_meV_per_atom": 28, "magnetic_order": "none"}, "run_times": {"this_property": ["Our DFT code, r²SCAN single point with Bader charges (44 atoms, 108 k-points): 2.7 min on 16 vCPUs (AMD EPYC)."]}}